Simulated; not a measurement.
{"subject": "A step of wet etching: the Si–Si bond of SiH(OH)–SiH₂ in the ring SiH(OH)(SiH₂)₅, attacked in water by peracetic acid, as an oxidant, with 3 further water molecules", "context": "The cluster is a free molecule that stands for one site of amorphous silicon, with no lattice to hold it. The etchant is met in mixtures of HF, H₂O₂ and acetic acid. Clusters and etchants are crossed systematically, so this needn't be a workable etch, and one step's rate isn't a film's etch rate.", "cluster_smiles": "O[SiH:1]1[SiH2][SiH2][SiH2][SiH2][SiH2:2]1", "etchant_smiles": "[OH:3][O:4]C(C)=O", "numbered_atoms": "1 is the centre, 2 leaves it, and 3 or an atom like it attacks, and parts from 4. Protons on N, O, S and halogens are free to move, so the names are of the starting forms.", "total_charge": 0, "method": {"search": "A learned potential (OrbMol-v2), with a correction for the solvent that we fitted to DFT, searched at random for the complexes, intermediates and saddles, with protons passing directly or by way of the other molecules. It kept only paths on which the named etchant breaks the named bond, though a water may bind the centre too, and which leave the cluster's other bonds whole. So an attack by another of the molecules, on another bond or on a capping group may be faster. Most of that search ran on a quicker network that we taught to copy the potential, which then refined the lowest. All structures are closed shells, so no path by way of radicals, or of the solid's own electrons and holes, was searched.", "structures_and_vibrations": "B3LYP-D4 in PySCF, in a C-PCM continuum of water with SMD's radii (but at least 2 Å for metals), then converged the lowest candidates, followed each saddle downhill to both its ends by relaxations in short steps, and gave the vibrations, by differences of its forces. Its basis is def2-SVP on H to F, and def2-TZVP on heavier atoms without the main groups' f functions, with diffuse functions on N, chalcogens and halogens. Every structure, vibration and energy here is from DFT or beyond. ", "energies": "Final energies are single points by PySCF, in the def2-TZVPD basis with density fitting, in SMD's continuum of water at 25 °C, with SMD18's radii for Br and I and at least 2 Å for each metal. Elements past Kr have def2's scalar-relativistic core potentials, and there is no other relativity, no spin–orbit coupling and no counterpoise correction. The second continuum is C-PCM, with 1.2 times the van der Waals radii (1.32 Å for H, and at least 2.4 Å for metals) and no surface tensions. The values in a vacuum are on the same structures. There most ions with two or more negative charges don't bind their last electrons, which only the basis holds in. CCSD(T) is a composite estimate of its basis limit in a vacuum, with ωB97M-V's solvation energy added: Hartree–Fock in quadruple zeta, MP2's correlation extrapolated from triple and quadruple zeta (both by PySCF), and Psi4's DLPNO-CCSD(T) less its local MP2 in triple zeta, with its normal cut-offs, but for a tight one on pairs and looser ones on triples. The bases are jun-cc-pV(n+d)Z for H, B to F and Al to Cl, cc-pwCVnZ for the d block, and aug-cc-pwCVnZ less its highest diffuse shell for the heavier p block, with core potentials from Cu on. The d block's outer cores and the heavier p block's d shells are correlated, and other cores are frozen. On 14 small reactions of ours, the local approximation was 0.014 eV (0.6% of their mean size) from canonical CCSD(T) on average, and at most 0.04 eV (3%), and bound every complex a little too weakly.", "charges_and_bond_orders": "Charges, Wiberg's bond orders (both in intrinsic atomic orbitals) and frontier levels are ωB97M-V's in SMD. Atoms are numbered by their lines in that point's own structure, and angles are in degrees.", "free_energies": "A free energy adds to each method's energy the zero-point and thermal terms of a rigid rotor and harmonic oscillator, with Grimme's free-rotor entropy for soft modes, at 1 mol/L. Each state is the lowest arrangement that was found for it, with no symmetry number or entropy of conformers, so values are for one bond. Changes of conformer and of hydrogen bonds, the moves of protons away from an intermediate's centre or within the reactants' and products' complexes, and a metal's uptake of water are all taken to be fast.", "barriers_and_rates": "The barrier is the largest rise in free energy along the path, from the separate reactants, their complex, or any intermediate that is reached before that rise's top. B3LYP-D4, with estimated thermal terms, judges which minima off the path are so reached. But where such a minimum seemed deep enough to raise the barrier, and its way in lay within about 30 kJ/mol of that top, ωB97M-V at 25 °C settles it for all methods. Every method's barrier is along the path that is lowest by ωB97M-V, which needn't be its own lowest. Rates are Eyring's, with no tunnelling or recrossing. The continuum is that of pure water at 25 °C at every temperature, which is a rough stand-in for a hot or concentrated bath, and its own entropy is counted in the energy. Bringing molecules together costs a gas's entropy here, so a barrier from the separate reactants probably grows too fast with temperature, by roughly 15 kJ/mol in 100 K, and these rates give no reliable activation energy."}, "known_errors": "These calculations missed their check against measurements, in every method. On 31 measured rates of molecules in water, ωB97M-V's barriers are 13 kJ/mol (17%) off on average, which is over a hundredfold in rate. It orders 49 of 53 clearly different pairs of molecules' rates rightly, but its differences are about as far off as the measured ones are large. Against 19 etch rates of Si, Ge and their compounds, each taken as one site's barrier, it's 27 kJ/mol (30%) off, and orders only 16 of 21 clear pairs rightly, so it doesn't predict selectivities. Its 22 activation energies are 30 kJ/mol (51%) too low on average. No molecule tested an oxidation, fluoride's attack on Si, or any bond of Si or Ge but Si–O, and nothing tested HfO₂, ZrO₂, a low-k film or any III–V compound but AlN. For Si–Si and Si–H bonds, ωB97M-V's barriers are 4 kJ/mol (5%) off on average against five etch rates of silicon, in baths with no oxidant. In our oxidations by peroxides, ωB97M-V is on average 14 kJ/mol (about 12% of the barrier) above CCSD(T) at 100 highest saddles whose O–O is over 1.7 Å, by up to 49, but on average level with it at 292 shorter ones. So a barrier with a long O–O is probably too high, and its choice between two mechanisms with unlike O–O lengths is unreliable. The products' complex is the lowest oxidised form that was found, which may lie further steps beyond the last saddle. In our own tests, three new searches in place of the one, with an earlier and less thorough way of following them up, moved 102 barriers by 4 kJ/mol (6%) on average, 13 of them by over 10, and by at most 26. Converging and vibrating the structures again in a triple-zeta basis on every atom moved 21 smaller cases' barriers by 1.2 kJ/mol (1.4%) on average, and by at most 4. The forces leave out the grid's response. Adding it, on a finer grid, moved 34 structures' free energies by 0.3 kJ/mol on average (0.4% of a typical barrier), and by at most 3.", "separate_reactants": {"about": "The zero of every level is the cluster alone at 1 mol/L, and the etchant together with its waters at 1 mol/L, each in the continuum.", "cluster": {"centre": "Si2", "centre's_charge": 0.71, "centre's_neighbours": [{"atoms": "Si2–Si7", "group": "SiH₂(Si), which leaves", "length_ang": 2.347, "bond_order": 0.97, "charge": 0.19}, {"atoms": "Si2–O1", "group": "OH", "length_ang": 1.676, "bond_order": 0.74, "charge": -0.91, "hydrogen_bonds_accepted": 0, "angle_from_the_leaving_atom": 105}, {"atoms": "Si2–Si3", "group": "SiH₂(Si)", "length_ang": 2.355, "bond_order": 0.95, "charge": 0.17, "angle_from_the_leaving_atom": 110}, {"atoms": "Si2–H9", "group": "H", "length_ang": 1.492, "bond_order": 0.91, "charge": -0.15, "angle_from_the_leaving_atom": 111}], "highest_filled_eV": -9.271, "lowest_empty_eV": 0.668}, "etchant_with_its_waters": {"molecules": "C₂H₄O₃ + 3 H₂O", "highest_filled_eV": -11.032}}, "mechanism": "oxidation in several steps", "lowest_path_found": [{"point": "the reactants' complex", "molecules": "Si₆H₁₂O + C₂H₄O₃ + 3 H₂O", "free_energy_at_25_C_kJ_per_mol": {"ωB97M-V": 17.9, "PBE0-D3(BJ)": 14.5, "r²SCAN-D4": 16.2, "LC-ωPBE-D3(BJ)": 16.1, "ωB97M-V in C-PCM": 26.8}, "energy_without_thermal_terms_by_ωB97M-V_kJ_per_mol": -43.5, "centre": "Si2", "centre's_charge": 0.7, "centre's_neighbours": [{"atoms": "Si2–Si7", "group": "SiH₂(Si), which leaves", "length_ang": 2.353, "bond_order": 0.95, "charge": 0.16}, {"atoms": "Si2–O1", "group": "OH", "length_ang": 1.671, "bond_order": 0.74, "charge": -0.88, "hydrogen_bonds_accepted": 1, "angle_from_the_leaving_atom": 111}, {"atoms": "Si2–Si3", "group": "SiH₂(Si)", "length_ang": 2.355, "bond_order": 0.96, "charge": 0.17, "angle_from_the_leaving_atom": 108}, {"atoms": "Si2–H17", "group": "H", "length_ang": 1.488, "bond_order": 0.93, "charge": -0.13, "angle_from_the_leaving_atom": 111}]}, {"point": "saddle 1", "what": "Between the two ends of its descents, Si2–O8 forms, H33 moves from O14 to O13 and H35 moves from O8 to O14.", "unstable_mode_per_cm": "571i", "that_mode_mostly_changes": ["O14–H33", "O13–H33"], "free_energy_at_25_C_kJ_per_mol": {"ωB97M-V": 62.7, "PBE0-D3(BJ)": 62.8, "r²SCAN-D4": 51.6, "LC-ωPBE-D3(BJ)": 62.9, "ωB97M-V in C-PCM": 75.8}, "energy_without_thermal_terms_by_ωB97M-V_kJ_per_mol": 4.9, "note": "By ωB97M-V, with the thermal terms, it lies under a neighbouring minimum, and so is no barrier from that side.", "centre": "Si2", "centre's_charge": 0.72, "centre's_neighbours": [{"atoms": "Si2–Si7", "group": "SiH₂(Si), which leaves", "length_ang": 2.375, "bond_order": 0.91, "charge": 0.14}, {"atoms": "Si2–O1", "group": "OH", "length_ang": 1.784, "bond_order": 0.54, "charge": -0.91, "hydrogen_bonds_accepted": 1, "angle_from_the_leaving_atom": 96}, {"atoms": "Si2–Si3", "group": "SiH₂(Si)", "length_ang": 2.355, "bond_order": 0.95, "charge": 0.18, "angle_from_the_leaving_atom": 114}, {"atoms": "Si2–O8", "group": "O(O)", "length_ang": 2.016, "bond_order": 0.34, "charge": -0.51, "hydrogen_bonds_accepted": 1, "angle_from_the_leaving_atom": 80}, {"atoms": "Si2–H17", "group": "H", "length_ang": 1.485, "bond_order": 0.9, "charge": -0.16, "angle_from_the_leaving_atom": 125}], "other_changing_bonds": [{"atoms": "O8–H35", "length_ang": 1.571, "bond_order": 0.17}, {"atoms": "O13–H33", "length_ang": 1.203, "bond_order": 0.42}, {"atoms": "O14–H33", "length_ang": 1.217, "bond_order": 0.41}, {"atoms": "O14–H35", "length_ang": 1.022, "bond_order": 0.67}]}, {"point": "intermediate 1", "what": "an adduct", "molecules": "Si₆C₂H₁₅O₄⁻ + H₃O⁺ + 2 H₂O", "free_energy_at_25_C_kJ_per_mol": {"ωB97M-V": 64.9, "PBE0-D3(BJ)": 66.1, "r²SCAN-D4": 55.2, "LC-ωPBE-D3(BJ)": 66.5, "ωB97M-V in C-PCM": 79.1}, "energy_without_thermal_terms_by_ωB97M-V_kJ_per_mol": 0.5, "centre": "Si2", "centre's_charge": 0.73, "centre's_neighbours": [{"atoms": "Si2–Si7", "group": "SiH₂(Si), which leaves", "length_ang": 2.376, "bond_order": 0.91, "charge": 0.14}, {"atoms": "Si2–O1", "group": "OH", "length_ang": 1.799, "bond_order": 0.52, "charge": -0.9, "hydrogen_bonds_accepted": 1, "angle_from_the_leaving_atom": 95}, {"atoms": "Si2–Si3", "group": "SiH₂(Si)", "length_ang": 2.355, "bond_order": 0.94, "charge": 0.18, "angle_from_the_leaving_atom": 114}, {"atoms": "Si2–O8", "group": "O(O)", "length_ang": 1.966, "bond_order": 0.37, "charge": -0.52, "hydrogen_bonds_accepted": 1, "angle_from_the_leaving_atom": 81}, {"atoms": "Si2–H17", "group": "H", "length_ang": 1.486, "bond_order": 0.9, "charge": -0.17, "angle_from_the_leaving_atom": 126}]}, {"point": "saddle 2", "what": "Between the two ends of its descents, Si7–O8 forms, Si2–Si7 breaks and O8–O9 breaks.", "unstable_mode_per_cm": "394i", "that_mode_mostly_changes": ["O8–O9", "Si7–O8"], "free_energy_at_25_C_kJ_per_mol": {"ωB97M-V": 77.4, "PBE0-D3(BJ)": 70.9, "r²SCAN-D4": 45.0, "LC-ωPBE-D3(BJ)": 94.0, "ωB97M-V in C-PCM": 92.6}, "energy_without_thermal_terms_by_ωB97M-V_kJ_per_mol": 14.5, "centre": "Si2", "centre's_charge": 0.87, "centre's_neighbours": [{"atoms": "Si2–Si7", "group": "SiH₂(Si), which leaves", "length_ang": 2.446, "bond_order": 0.75, "charge": 0.18}, {"atoms": "Si2–O1", "group": "OH", "length_ang": 1.738, "bond_order": 0.61, "charge": -0.84, "hydrogen_bonds_accepted": 1, "angle_from_the_leaving_atom": 135}, {"atoms": "Si2–Si3", "group": "SiH₂(Si)", "length_ang": 2.357, "bond_order": 0.92, "charge": 0.14, "angle_from_the_leaving_atom": 109}, {"atoms": "Si2–O8", "group": "O(O)", "length_ang": 1.781, "bond_order": 0.51, "charge": -0.56, "hydrogen_bonds_accepted": 0, "angle_from_the_leaving_atom": 72}, {"atoms": "Si2–H17", "group": "H", "length_ang": 1.534, "bond_order": 0.78, "charge": -0.26, "angle_from_the_leaving_atom": 93}], "other_changing_bonds": [{"atoms": "Si7–O8", "length_ang": 2.528, "bond_order": 0.14}, {"atoms": "O8–O9", "length_ang": 1.576, "bond_order": 0.79}]}, {"point": "the products' complex", "molecules": "Si₆H₁₂O₂ + C₂H₄O₂ + 3 H₂O", "free_energy_at_25_C_kJ_per_mol": {"ωB97M-V": -503.0, "PBE0-D3(BJ)": -481.9, "r²SCAN-D4": -488.3, "LC-ωPBE-D3(BJ)": -495.6, "ωB97M-V in C-PCM": -503.0}, "energy_without_thermal_terms_by_ωB97M-V_kJ_per_mol": -567.0, "centre": "Si2", "centre's_charge": 1.23, "centre's_neighbours": [{"atoms": "Si2–Si7", "group": "SiH₂(O)(Si), which leaves", "length_ang": 3.159, "bond_order": 0, "charge": 0.85}, {"atoms": "Si2–O1", "group": "OH", "length_ang": 1.644, "bond_order": 0.78, "charge": -0.89, "hydrogen_bonds_accepted": 1}, {"atoms": "Si2–Si3", "group": "SiH₂(Si)", "length_ang": 2.349, "bond_order": 0.92, "charge": 0.12}, {"atoms": "Si2–O8", "group": "O(Si)", "length_ang": 1.658, "bond_order": 0.69, "charge": -1.01, "hydrogen_bonds_accepted": 1}, {"atoms": "Si2–H17", "group": "H", "length_ang": 1.482, "bond_order": 0.88, "charge": -0.17}], "imaginary_modes_counted_as_real_per_cm": ["5i"]}], "barrier": {"at_25_C_kJ_per_mol": {"ωB97M-V": 77.4, "PBE0-D3(BJ)": 70.9, "r²SCAN-D4": 55.2, "LC-ωPBE-D3(BJ)": 94.0, "ωB97M-V in C-PCM": 92.6}, "range_over_the_methods_kJ_per_mol": 38.8, "that_range_as_percent_of_ωB97M-V's_barrier": 50, "by_ωB97M-V_it_runs": "from the separate reactants to saddle 2", "its_parts_by_ωB97M-V_kJ_per_mol": {"energy_in_a_vacuum": 45.9, "the_continuum": -31.3, "zero_point_energy": 3.9, "thermal_enthalpy": -1.7, "minus_T_times_entropy": 60.7}, "the_same_rise_by_the_structures'_B3LYP-D4_kJ_per_mol": 76.3}, "rates": [{"celsius": 25, "barrier_by_ωB97M-V_kJ_per_mol": 77.4, "log10_of_the_rate_per_second_with_1_mol_per_L_of_etchant": {"ωB97M-V": -0.8, "PBE0-D3(BJ)": 0.4, "r²SCAN-D4": 3.1, "LC-ωPBE-D3(BJ)": -3.7, "ωB97M-V in C-PCM": -3.4}, "log10_of_the_dilute_rate_constant_from_the_separate_reactants_by_ωB97M-V_L_per_mol_s": -0.8}, {"celsius": 80, "barrier_by_ωB97M-V_kJ_per_mol": 88.9, "log10_of_the_rate_per_second_with_1_mol_per_L_of_etchant": {"ωB97M-V": -0.3, "PBE0-D3(BJ)": 0.7, "r²SCAN-D4": 3.0, "LC-ωPBE-D3(BJ)": -2.7, "ωB97M-V in C-PCM": -2.5}}], "other_minima": [{"point": "intermediate 2", "what": "an adduct", "molecules": "Si₆C₂H₁₆O₄ + 3 H₂O", "free_energy_at_25_C_kJ_per_mol": {"ωB97M-V": 32.2, "PBE0-D3(BJ)": 39.8, "r²SCAN-D4": 35.2, "LC-ωPBE-D3(BJ)": 35.8, "ωB97M-V in C-PCM": 36.8}, "energy_without_thermal_terms_by_ωB97M-V_kJ_per_mol": -27.0, "centre": "Si2", "centre's_charge": 0.63, "centre's_neighbours": [{"atoms": "Si2–Si7", "group": "SiH₂(Si), which leaves", "length_ang": 2.355, "bond_order": 0.95, "charge": 0.2}, {"atoms": "Si2–O1", "group": "OH₂", "length_ang": 2.248, "bond_order": 0.23, "charge": -0.74, "hydrogen_bonds_accepted": 0, "angle_from_the_leaving_atom": 89}, {"atoms": "Si2–Si3", "group": "SiH₂(Si)", "length_ang": 2.346, "bond_order": 0.97, "charge": 0.21, "angle_from_the_leaving_atom": 115}, {"atoms": "Si2–O8", "group": "O(O)", "length_ang": 1.801, "bond_order": 0.52, "charge": -0.51, "hydrogen_bonds_accepted": 1, "angle_from_the_leaving_atom": 89}, {"atoms": "Si2–H17", "group": "H", "length_ang": 1.477, "bond_order": 0.92, "charge": -0.13, "angle_from_the_leaving_atom": 123}]}], "ways_into_side_wells": [{"from": "intermediate 1", "to": "intermediate 2", "point": "saddle 3", "what": "Between the two ends of its descents, H16 moves from O15 to O1 and H28 moves from O13 to O15.", "unstable_mode_per_cm": "479i", "that_mode_mostly_changes": ["O15–H28", "O13–H28"], "free_energy_at_25_C_kJ_per_mol": {"ωB97M-V": 61.3, "PBE0-D3(BJ)": 61.1, "r²SCAN-D4": 49.5, "LC-ωPBE-D3(BJ)": 61.8, "ωB97M-V in C-PCM": 74.0}, "energy_without_thermal_terms_by_ωB97M-V_kJ_per_mol": 2.1, "note": "By ωB97M-V, with the thermal terms, it lies under a neighbouring minimum, and so is no barrier from that side.", "centre": "Si2", "centre's_charge": 0.72, "centre's_neighbours": [{"atoms": "Si2–Si7", "group": "SiH₂(Si), which leaves", "length_ang": 2.376, "bond_order": 0.91, "charge": 0.14}, {"atoms": "Si2–O1", "group": "OH", "length_ang": 1.813, "bond_order": 0.51, "charge": -0.88, "hydrogen_bonds_accepted": 1, "angle_from_the_leaving_atom": 95}, {"atoms": "Si2–Si3", "group": "SiH₂(Si)", "length_ang": 2.354, "bond_order": 0.95, "charge": 0.18, "angle_from_the_leaving_atom": 114}, {"atoms": "Si2–O8", "group": "O(O)", "length_ang": 1.945, "bond_order": 0.39, "charge": -0.52, "hydrogen_bonds_accepted": 1, "angle_from_the_leaving_atom": 81}, {"atoms": "Si2–H17", "group": "H", "length_ang": 1.486, "bond_order": 0.9, "charge": -0.17, "angle_from_the_leaving_atom": 126}], "other_changing_bonds": [{"atoms": "O1–H16", "length_ang": 1.554, "bond_order": 0.18}, {"atoms": "O13–H28", "length_ang": 1.173, "bond_order": 0.45}, {"atoms": "O15–H16", "length_ang": 1.026, "bond_order": 0.66}, {"atoms": "O15–H28", "length_ang": 1.249, "bond_order": 0.38}]}], "net_reaction": {"about": "That bond's reaction with the neutral reagent, between separate molecules in the continuum with no explicit water, each at 1 mol/L but for water, which is pure. The path's own products may differ from these, as by taking up water. Against eight measured equilibria, ωB97M-V's net reactions are 28 kJ/mol (109%) too favourable for the four in which HF replaces a borate's OH, and 6 (47%) off on average for the rest.", "smiles": "CC(=O)OO + O[SiH]1[SiH2][SiH2][SiH2][SiH2][SiH2]1 >> CC(=O)O + O[SiH]1O[SiH2][SiH2][SiH2][SiH2][SiH2]1", "free_energy_at_25_C_kJ_per_mol": {"ωB97M-V": -517.4, "PBE0-D3(BJ)": -489.3, "r²SCAN-D4": -496.8, "LC-ωPBE-D3(BJ)": -507.8, "CCSD(T)": -521.8, "ωB97M-V in C-PCM": -516.9}, "energy_without_thermal_terms_by_ωB97M-V_kJ_per_mol": -526.4}, "other_saddles_or_held_points": {"about": "These are the structures' own B3LYP-D4 energies, with no thermal terms, above the reactants' complex. None is on the paths above.", "list": [{"between": ["intermediate 2", "a side reaction's product"], "is_a_saddle": true, "energy_kJ_per_mol": 51.6, "changing_bonds_ang": ["O–Si 1.97", "Si–Si 2.46", "Si–O 2.85", "Si–O 2.46", "O–O 1.71"]}, {"between": ["the reactants' complex", "the products' complex"], "is_a_saddle": true, "energy_kJ_per_mol": 67.6, "changing_bonds_ang": ["Si–Si 2.44", "Si–O 1.83", "Si–O 2.62", "O–O 1.59"]}]}, "starts_in_the_search": 7596, "series": ["SiH(OH) in a ring of SiH₂, in which what changes is the ring's size", "SiH(OH)–SiH₂ in the ring SiH(OH)(SiH₂)₅ with each etchant"], "structures_ang": {"the separate cluster": ["O 2.483 -0.339 1.114", "Si 2.031 -0.106 -0.483", "Si 0.535 -1.789 -1.171", "Si -1.268 -1.851 0.333", "Si -2.353 0.231 0.339", "Si -0.854 1.923 0.979", "Si 0.951 1.977 -0.522", "H 2.892 -1.185 1.354", "H 3.239 -0.104 -1.359", "H 1.214 -3.115 -1.232", "H 0.030 -1.465 -2.534", "H -2.225 -2.936 -0.023", "H -0.749 -2.132 1.701", "H -3.530 0.206 1.253", "H -2.848 0.522 -1.035", "H -1.545 3.243 1.021", "H -0.342 1.631 2.346", "H 1.898 3.077 -0.181", "H 0.439 2.212 -1.900"], "the reactants' complex": ["O 0.261 -1.243 -1.994", "Si 1.184 0.064 -2.477", "Si -0.141 1.816 -3.326", "Si -1.579 2.731 -1.706", "Si -0.435 3.227 0.287", "Si 0.914 1.453 1.030", "Si 2.435 0.904 -0.669", "O 1.211 -3.417 -0.909", "O 1.924 -2.837 0.185", "C 1.157 -2.631 1.279", "C 1.990 -2.125 2.416", "O -0.037 -2.854 1.303", "O -1.674 -1.546 3.147", "O -2.792 0.148 1.301", "O -2.169 -1.050 -1.064", "H -0.656 -1.106 -1.600", "H 2.085 -0.453 -3.542", "H 0.800 2.883 -3.770", "H -0.925 1.372 -4.513", "H -2.187 3.982 -2.241", "H -2.687 1.780 -1.429", "H 0.454 4.394 0.027", "H -1.409 3.629 1.341", "H 1.615 1.843 2.286", "H 0.079 0.263 1.325", "H 3.455 -0.071 -0.194", "H 3.145 2.139 -1.107", "H 0.845 -2.596 -1.376", "H 2.293 -2.994 3.023", "H 2.891 -1.610 2.060", "H 1.379 -1.458 3.038", "H -1.050 -2.048 2.576", "H -1.107 -1.078 3.779", "H -3.752 0.115 1.428", "H -2.418 -0.429 2.013", "H -2.725 -0.605 -1.722", "H -2.374 -0.593 -0.206"], "saddle 1": ["O -0.998 2.574 1.547", "Si -0.498 1.247 0.466", "Si 1.028 2.391 -0.914", "Si 2.790 1.023 -1.646", "Si 3.795 -0.083 0.165", "Si 2.286 -1.413 1.377", "Si 0.517 -0.081 2.152", "O -0.181 -0.445 -0.584", "O -0.593 -0.241 -1.957", "C -0.231 -1.243 -2.774", "C -0.598 -0.927 -4.195", "O 0.334 -2.251 -2.396", "O -3.597 -0.918 1.752", "O -2.033 -2.037 0.286", "O -2.968 1.333 2.921", "H -2.245 1.862 2.485", "H -1.900 1.108 -0.003", "H 1.635 3.528 -0.158", "H 0.359 3.003 -2.102", "H 2.319 0.019 -2.636", "H 3.831 1.844 -2.332", "H 4.340 0.951 1.093", "H 4.953 -0.898 -0.305", "H 1.791 -2.525 0.523", "H 3.023 -2.035 2.517", "H -0.474 -0.940 2.864", "H 1.077 0.842 3.184", "H -3.847 -1.525 2.469", "H -1.295 -0.083 -4.265", "H 0.329 -0.675 -4.734", "H -1.032 -1.824 -4.660", "H -3.289 -0.055 2.195", "H -2.783 -1.456 1.048", "H -1.606 -2.774 0.753", "H -1.283 -1.434 -0.057", "H -2.655 1.171 3.825", "H -0.302 2.967 2.095"], "intermediate 1": ["O -1.025 2.479 1.558", "Si -0.483 1.170 0.449", "Si 1.040 2.391 -0.869", "Si 2.821 1.052 -1.610", "Si 3.829 -0.068 0.192", "Si 2.337 -1.434 1.384", "Si 0.539 -0.138 2.150", "O -0.115 -0.464 -0.580", "O -0.534 -0.277 -1.956", "C -0.178 -1.290 -2.759", "C -0.566 -1.004 -4.181", "O 0.396 -2.291 -2.372", "O -3.641 -0.854 1.885", "O -2.064 -2.068 0.350", "O -2.942 1.294 2.952", "H -2.214 1.802 2.478", "H -1.882 1.039 -0.032", "H 1.625 3.515 -0.078", "H 0.383 3.025 -2.051", "H 2.364 0.056 -2.615", "H 3.861 1.888 -2.282", "H 4.359 0.960 1.135", "H 5.000 -0.861 -0.284", "H 1.871 -2.551 0.519", "H 3.079 -2.050 2.524", "H -0.443 -1.009 2.860", "H 1.080 0.795 3.184", "H -3.295 0.057 2.309", "H -1.246 -0.147 -4.261", "H 0.356 -0.789 -4.745", "H -1.029 -1.903 -4.612", "H -4.436 -0.659 1.359", "H -2.941 -1.323 1.253", "H -1.652 -2.820 0.803", "H -1.310 -1.522 -0.009", "H -2.606 1.120 3.845", "H -0.337 2.880 2.111"], "saddle 2": ["O -1.466 -2.108 0.426", "Si -1.995 -0.560 -0.162", "Si -2.575 0.979 1.526", "Si -0.963 2.663 1.830", "Si -0.111 3.370 -0.249", "Si -1.687 2.932 -1.935", "Si -1.823 0.615 -2.300", "O -0.299 -0.075 -0.404", "O 0.625 -0.203 0.866", "C 1.902 -0.079 0.577", "C 2.749 0.031 1.818", "O 2.362 -0.031 -0.561", "O 1.485 -1.839 -2.406", "O 2.409 -3.415 1.276", "O 0.549 -3.312 -0.531", "H -2.192 -2.735 0.562", "H -3.387 -1.109 -0.497", "H -2.851 0.312 2.835", "H -3.848 1.664 1.144", "H 0.146 2.212 2.716", "H -1.581 3.851 2.493", "H 0.189 4.831 -0.191", "H 1.170 2.681 -0.558", "H -1.359 3.690 -3.179", "H -3.007 3.440 -1.460", "H -0.687 0.236 -3.190", "H -3.059 0.329 -3.095", "H 0.773 -1.501 -2.974", "H 3.682 -0.530 1.669", "H 2.220 -0.325 2.710", "H 2.999 1.096 1.953", "H -0.263 -2.815 -0.124", "H 1.752 -1.071 -1.846", "H 2.802 -4.301 1.337", "H 3.152 -2.825 1.072", "H 0.900 -2.748 -1.318", "H 1.285 -3.350 0.170"], "the products' complex": ["O -0.660 -1.178 1.595", "Si -1.914 -0.515 0.766", "Si -2.250 1.749 1.295", "Si -0.454 3.124 0.657", "Si 0.207 2.643 -1.547", "Si -1.692 2.050 -2.800", "Si -2.136 -0.222 -2.372", "O -1.582 -0.635 -0.855", "O 1.633 0.118 1.629", "C 2.594 0.325 0.882", "C 3.623 1.377 1.173", "O 2.788 -0.323 -0.242", "O -0.265 -3.782 2.354", "O 1.005 -1.928 -1.138", "O 1.091 -4.367 0.056", "H 0.235 -0.738 1.557", "H -3.085 -1.370 1.073", "H -2.545 1.889 2.748", "H -3.450 2.204 0.536", "H 0.684 2.989 1.603", "H -0.922 4.538 0.701", "H 0.893 3.824 -2.141", "H 1.157 1.502 -1.563", "H -1.468 2.225 -4.261", "H -2.845 2.901 -2.401", "H -1.390 -1.072 -3.332", "H -3.583 -0.550 -2.459", "H -1.123 -4.220 2.461", "H 4.624 1.041 0.871", "H 3.604 1.653 2.234", "H 3.370 2.266 0.571", "H 0.569 -4.253 0.890", "H -0.479 -2.845 2.128", "H 0.104 -1.574 -1.015", "H 2.032 -0.972 -0.495", "H 0.621 -5.050 -0.447", "H 1.006 -2.825 -0.712"], "intermediate 2": ["O -1.030 2.640 1.574", "Si -0.481 0.908 0.252", "Si 0.984 2.347 -0.883", "Si 2.827 1.070 -1.582", "Si 3.793 -0.031 0.257", "Si 2.292 -1.424 1.411", "Si 0.446 -0.165 2.132", "O -0.203 -0.595 -0.702", "O -0.584 -0.362 -2.080", "C -0.130 -1.333 -2.903", "C -0.478 -1.010 -4.325", "O 0.486 -2.303 -2.516", "O -3.596 -0.923 2.063", "O -2.106 -2.408 0.267", "O -2.890 1.506 3.104", "H -1.726 2.292 2.206", "H -1.935 1.018 0.020", "H 1.463 3.421 0.030", "H 0.322 3.004 -2.044", "H 2.406 0.072 -2.600", "H 3.856 1.944 -2.214", "H 4.276 1.007 1.211", "H 4.981 -0.815 -0.186", "H 1.849 -2.540 0.534", "H 3.001 -2.023 2.578", "H -0.553 -1.021 2.825", "H 0.915 0.865 3.097", "H -3.110 0.621 2.715", "H -1.249 -0.232 -4.396", "H 0.439 -0.655 -4.821", "H -0.810 -1.929 -4.828", "H -4.476 -0.876 1.663", "H -3.046 -1.428 1.415", "H -1.635 -3.118 0.730", "H -1.397 -1.859 -0.133", "H -2.570 1.315 3.999", "H -0.330 3.021 2.129"], "saddle 3": ["O -1.071 2.422 1.539", "Si -0.491 1.119 0.419", "Si 1.019 2.388 -0.867", "Si 2.819 1.074 -1.607", "Si 3.834 -0.049 0.188", "Si 2.356 -1.437 1.375", "Si 0.544 -0.157 2.134", "O -0.092 -0.491 -0.598", "O -0.509 -0.310 -1.976", "C -0.143 -1.324 -2.774", "C -0.530 -1.046 -4.198", "O 0.438 -2.318 -2.382", "O -3.653 -0.777 1.971", "O -2.090 -2.080 0.361", "O -2.956 1.336 2.923", "H -2.204 1.811 2.412", "H -1.889 0.980 -0.064", "H 1.583 3.508 -0.054", "H 0.364 3.029 -2.046", "H 2.375 0.082 -2.623", "H 3.853 1.926 -2.268", "H 4.355 0.977 1.137", "H 5.011 -0.829 -0.294", "H 1.906 -2.559 0.509", "H 3.104 -2.043 2.517", "H -0.429 -1.027 2.857", "H 1.078 0.795 3.155", "H -3.275 0.245 2.406", "H -1.206 -0.187 -4.285", "H 0.393 -0.840 -4.764", "H -0.998 -1.946 -4.623", "H -4.466 -0.622 1.461", "H -2.996 -1.249 1.348", "H -1.692 -2.848 0.801", "H -1.326 -1.565 -0.008", "H -2.622 1.173 3.820", "H -0.396 2.839 2.096"]}, "run_times": ["search by a learned potential (OrbMol-v2) plus a model of solvation (37 atoms): 1,193 s on 32 vCPUs (AMD EPYC).", "convergence of saddles, with the descents to their ends, by B3LYP-D4 in C-PCM water, in PySCF, 5 runs (37 atoms): 1,182 to 3,758 s each on 16 vCPUs (AMD EPYC, Intel Xeon).", "relaxation of the lowest candidates by B3LYP-D4 in C-PCM water, in PySCF, 4 runs (37 atoms): 964 to 1,538 s each on 16 vCPUs (AMD EPYC, Intel Xeon).", "vibrations by B3LYP-D4 in C-PCM water, in PySCF, 14 runs (37 atoms): 855 to 1,163 s each on 32 vCPUs (AMD EPYC, Intel Xeon).", "def2-TZVPD single points in PySCF, in four functionals in SMD water, and in ωB97M-V also in C-PCM and a vacuum, 8 runs (37 atoms): 1,185 to 2,504 s each on 8 vCPUs (AMD EPYC, Intel Xeon).", "search by a learned potential (OrbMol-v2) plus a model of solvation, 5 runs (18 to 37 atoms): 149 to 1,234 s each on 16 vCPUs (AMD EPYC).", "relaxation of the lowest candidates by B3LYP-D4 in C-PCM water, in PySCF, 2 runs (19 to 20 atoms): 246 to 285 s each on 8 vCPUs (AMD EPYC).", "vibrations by B3LYP-D4 in C-PCM water, in PySCF, 3 runs (18 to 20 atoms): 214 to 507 s each on 16 vCPUs (AMD EPYC, Intel Xeon).", "relaxation of the lowest candidates by B3LYP-D4 in C-PCM water, in PySCF, 3 runs (8 to 18 atoms): 30 to 246 s each on 4 vCPUs (AMD EPYC).", "search by a learned potential (OrbMol-v2) plus a model of solvation, 2 runs (8 to 9 atoms): 22 to 279 s each on 4 vCPUs (AMD EPYC).", "vibrations by B3LYP-D4 in C-PCM water, in PySCF, 2 runs (8 to 9 atoms): 50 to 58 s each on 4 vCPUs (AMD EPYC).", "def2-TZVPD single points in PySCF, in four functionals in SMD water, and in ωB97M-V also in C-PCM and a vacuum, 5 runs (8 to 20 atoms): 44 to 380 s each on 4 vCPUs (AMD EPYC, Intel Xeon)."]}